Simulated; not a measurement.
{"formula": "NBrCl", "space_group": "P-1", "property": "spin–orbit splittings at the band edges", "method": {"name": "r²SCAN with spin–orbit coupling", "program": "dft", "known_error": "In our tests on 11 semiconductors with no atom heavier than tellurium, r²SCAN's split-off energies were typically 5% under the measured ones (in Carrier and Wei, arXiv:cond-mat/0403409), while its gaps are usually too narrow, and its spin splittings have had only one test against measurement (Sakano et al., arXiv:1205.3005)."}, "notes": ["The bands, and so the gap, were made self-consistent with spin–orbit coupling, with no atom moved.", "The crystal has an inversion, which with time reversal keeps every level twofold, so no band's spins are split.", "Coordinates of k are in the reciprocal axes of the conventional cell.", "The remaining notes are on the crystal's structure and ground state.", "The gap of a halide in r²SCAN+rVV10 is typically 25 to 35% too narrow, by our tests."], "structure": {"cell": {"a": 3.898, "b": 6.469, "c": 6.811, "alpha": 67.94, "beta": 82.74, "gamma": 89.21}, "sites": [["N", "2i", 0.1086, 0.5134, 0.4367], ["Br", "1a", 0, 0, 0], ["Br", "1f", 0.5, 0, 0.5], ["Cl", "2i", 0.2566, 0.7469, 0.8471]], "relaxed_in": "r²SCAN+rVV10", "starting_structure": "a calculated one from the Alexandria database"}, "values": {"r²SCAN_gap_without_the_coupling_eV": 2.06, "r²SCAN_gap_with_the_coupling_eV": 2.05, "valence_top_at": "Γ", "conduction_bottom_at": "near k = (0.08, −0.38, 0.21)", "valence_spin_splitting_meV": 0, "valence_spin_splitting_coefficient_α_eV_Å": 0, "conduction_spin_splitting_meV": 0, "conduction_spin_splitting_coefficient_α_eV_Å": 0}, "ground_state": {"method": "r²SCAN+rVV10", "program": "dft", "energy_above_hull_meV_per_atom": 14, "magnetic_order": "none"}, "notes_on_the_results": {"notes": ["Without the coupling, neither edge is a threefold level that lies clear of the other bands, so no split-off energy is given.", "The remaining notes are on the crystal's structure and ground state.", "The crystal's relaxation began in space group P1 with 6 atoms in the primitive cell, and ended within 0.03 Å of the higher symmetry of space group P-1."]}, "run_times": {"this_property": ["r²SCAN single point, 2 runs (6 atoms): 16 s (54 k-points) and 24 s (240 k-points) on 4 vCPUs (Intel Xeon).", "r²SCAN single point with band energies, 3 runs (6 atoms, 54 k-points): from 12 s (bands at 15 k-points) to 33 s (bands at 215 k-points) on 4 vCPUs (Intel Xeon), summing to 61 s.", "r²SCAN+SOC single point with band energies (6 atoms, 54 k-points, with a search for the band edges over many further k-points): 14 s on 16 vCPUs (Intel Xeon).", "Together these used 10 vCPU-minutes."]}}